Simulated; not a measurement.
{"formula": "Tb7FeI12", "space_group": "R-3", "property": "vacancy", "of": {"defect": "Fe vacancy", "charge": 0}, "method": {"name": "r²SCAN+rVV10 supercell, relaxed in a fixed cell", "program": "our DFT code", "known_error": "In 25 pure metals the vacancy's energy was 0.3 eV from the measured one on average and up to 1.1 eV off, and five vacancies other than O's in compounds with a gap were 0.2 to 1.1 eV too low; no alloy or metallic compound was checked, and of magnetic compounds only two oxides, whose O vacancies were 0.3 and 0.9 eV too high."}, "notes": ["It is in a ferrimagnetic supercell of 80 atoms that repeats every 11.4 Å.", "The 4f electrons of Tb are held in the core, so a vacancy's electrons or holes can't change their number here. If they do in the real crystal, the vacancy takes less energy.", "In the compound the chemical potential of Fe is at most its element's, and wherever it is lower, the vacancy costs less by as much.", "Only the neutral defect was calculated, though in a crystal with a gap a charged one may cost less.", "The values leave out spin–orbit coupling.", "The remaining notes are on the crystal's structure and ground state.", "Tb is calculated as trivalent, with its 4f electrons held in the core, so their moment and levels are left out. Its PAW file is pslibrary's, regenerated with an added f projector that was set by agreement with VASP.", "The ground state leaves out spin–orbit coupling, which may narrow or close its gap.", "Without a U, the gap in r²SCAN+rVV10 of a compound with moments on an open d shell can be several times too narrow.", "r²SCAN+rVV10 can choose the wrong magnetic order, or give one to a crystal that really has none."], "caution": "The crystal's structure or ground state is in some doubt; see the notes after the results.", "structure": {"cell": {"a": 15.364, "c": 10.686}, "sites": [["Tb", "3a", 0, 0, 0], ["Tb", "18f", 0.0435, 0.1569, 0.3632], ["Fe", "3b", 0, 0, 0.5], ["I", "18f", 0.0168, 0.5872, 0.1616], ["I", "18f", 0.0509, 0.1815, 0.838]], "relaxed_in": "r²SCAN+rVV10", "starting_structure": "a calculated one from the Materials Project"}, "values": {"formation_energy_with_its_atom_put_in_its_element_eV": 1.25, "the_same_with_no_atom_moved_eV": 1.48, "element_as": "ferromagnetic bcc Fe (space group Im-3m)", "change_of_net_moment_without_4f_moments_muB": 6.0}, "ground_state": {"method": "r²SCAN+rVV10", "program": "our DFT code", "energy_above_hull_meV_per_atom": 0, "magnetic_order_without_4f_moments": "ferrimagnetic", "kind_of_order_is_decided_in_this_method": false}, "notes_on_the_results": {"notes": ["Relaxing moves the nearest atoms: 6 Tb by between 0.10 Å inwards and 0.03 Å outwards.", "The crystal's gap in r²SCAN+rVV10 is 0.14 eV, and the vacancy leaves no level deep in it, and no free electrons or holes.", "A learned potential (PET-OMat) gave DFT its first guess, and found no other low minimum by pushing the atoms around this vacancy. DFT also started from the undistorted crystal, and that gave the form that counts. Also relaxed: the same site from its first guess, 0.17 eV higher (its largest move is Tb's 0.38 Å).", "The remaining notes are on the crystal's structure and ground state.", "The magnetic order is undecided, since the lowest states are too close to rank with confidence.", "The gap depends on the order: in r²SCAN+rVV10 and on the same k-points, another state, with opposed spins and no net moment, has a gap that is 0.07 eV wider.", "A distortion to a lower symmetry strains the crystal by up to 0.5% and shifts atoms by up to 0.07 Å, which is averaged out in the structure that is given."]}, "run_times": {"this_property": ["The learned potential PET-OMat, relaxations of a supercell with a vacancy (79 atoms, 1 defect position): 34 s on 16 vCPUs (AMD EPYC).", "Our DFT code, r²SCAN+rVV10 relaxation in a fixed cell, 3 runs (4 k-points, spin-polarised): from 3.7 min (79 atoms, 6 steps) to 6.7 min (80 atoms, 10 steps) on 16 vCPUs (AMD EPYC), summing to 15 min.", "Our DFT code, r²SCAN+rVV10 single point, 6 runs (spin-polarised): from 49 s (40 atoms, 8 k-points) to 6.9 min (79 atoms, 18 k-points) on 16 vCPUs, summing to 16 min.", "Together these used 8.6 vCPU-hours.", "Its runs, timed or not, include those on the perfect crystal, but not any shared ones behind its element's energy."]}}